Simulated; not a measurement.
{"formula": "NaNpVCl6", "space_group": "P-31c", "property": "relaxed structure and formation energy", "method": {"name": "r²SCAN+U+rVV10 (U = 1 eV on V)", "program": "dft", "known_error": "On oxides and halides with a U in our tests, it missed measured formation enthalpies by 0.03 eV per atom and volumes by 2% on average."}, "notes": ["A learned potential took the relaxation's first steps, and DFT finished it. No distortion of lower symmetry was looked for, except any that an order of spins or orbitals brings, so the crystal may be unstable against one.", "The values with spin–orbit coupling rest on a further run, with no atom moved and the spins started along c. All the others leave it out. With Pa to Cm we haven't tested the coupling's effect on the formation energy against measurement, and it can differ much between functionals and between programs.", "The hull is built from a list of measured and predicted phases of these elements, in the same method. Most of those were relaxed by a learned potential and then loosely by DFT, which in a few left the potential's cell as it was.", "The energies of the metals with a U, and of O₂, F₂ and Cl₂, each have a shift that is fitted to measured formation enthalpies.", "The formation energy is relative to bcc Na, α-Np, V's fitted energy and Cl₂'s fitted energy.", "Our list of phases has no other structure of this formula, so none was compared.", "A partly filled 5f shell has several states in r²SCAN, and a calculation can end in one that is up to 0.1 eV per atom above the lowest, with another gap and another ranking of the magnetic orders.", "The moments on neptunium are the spins alone, without the orbital moment, which opposes the spin and is usually as large or larger. The real moments on neptunium, and their order, may be quite different, or they may vanish.", "Neptunium has no stable isotope, so this crystal is radioactive.", "Its gap is called direct or indirect in the zone of the magnetic cell, which is twice as large as the crystal's primitive cell and folds its bands. r²SCAN puts the filled 5f levels of neptunium too high and the empty ones too low, so the real gap may be much wider than r²SCAN's, as it was by 1.5 to 2 eV in our tests of three dioxides.", "With spin–orbit coupling a gap in r²SCAN+U+rVV10 is usually too narrow, so it needn't be nearer the real one than the gap without.", "r²SCAN+U+rVV10 can choose the wrong magnetic order, or give one to a crystal that really has none."], "caution": "Some of these results are doubtful; see the notes after them.", "structure": {"cell": {"a": 6.662, "c": 12.017}, "sites": [["Na", "2b", 0, 0, 0], ["Np", "2c", "1/3", "2/3", 0.25], ["V", "2d", "2/3", "1/3", 0.25], ["Cl", "12i", 0.0287, 0.3622, 0.6284]], "relaxed_in": "r²SCAN+U+rVV10 (U = 1 eV on V)", "before_relaxation": {"source": "a calculated one from the Alexandria database", "space_group": "P-31c", "cell": {"a": 6.624, "c": 12.748}, "sites": [["Na", "2b", 0, 0, 0], ["Np", "2c", "1/3", "2/3", 0.25], ["V", "2d", "2/3", "1/3", 0.25], ["Cl", "12i", 0.0299, 0.3666, 0.6333]]}}, "values": {"formation_energy_eV_per_atom": -2.036, "energy_above_hull_meV_per_atom": 58, "band_gap_eV": 1.9, "gap_is_direct": true, "least_direct_gap_eV": 1.9, "density_g_per_cm3": 3.77, "volume_Å3_per_atom": 25.66, "magnetic_order": "antiferromagnetic", "kind_of_order_is_decided_in_this_method": true, "net_moment_μB_per_formula_unit": 0.0, "formation_energy_with_spin_orbit_eV_per_atom": -2.009, "band_gap_with_spin_orbit_eV": 1.75, "dimensions_of_bonding": 3, "is_polar": false, "nearest_neighbours_Å": {"V–Cl": 2.5, "Np–Cl": 2.74, "Na–Cl": 2.79}, "neighbours": {"Na": "6 Cl at 2.79 Å [NaCl₆ octahedron]", "Np": "6 Cl at 2.74 Å [NpCl₆ octahedron, angles 81 to 94°]", "V": "6 Cl at 2.50 Å [VCl₆ octahedron]", "Cl": "1 V at 2.50 Å, 1 Np at 2.74 Å and 1 Na at 2.79 Å"}, "shortest_distances_of_other_pairs_Å": {"Np–V": 3.85}, "lowest_mixture_of_other_formulas": [{"formula": "NpCl3", "space_group": "P6_3/m", "share_of_atoms": 0.444, "formation_energy_eV_per_atom": -2.449, "structure_is_from": "the Materials Project"}, {"formula": "VCl2", "space_group": "P-3m1", "share_of_atoms": 0.333, "formation_energy_eV_per_atom": -1.623, "structure_is_from": "the Materials Project"}, {"formula": "NaCl", "space_group": "Fm-3m", "share_of_atoms": 0.222, "formation_energy_eV_per_atom": -2.091, "structure_is_from": "the Materials Project"}], "energy_above_that_mixture_meV_per_atom": 58}, "notes_on_the_results": {"notes": ["Through its 6 Cl, Na shares corners with 6 Np and 6 V. Through its 6 Cl, Np shares edges with 3 V, and corners with 6 Na. Through its 6 Cl, V shares edges with 3 Np, and corners with 6 Na.", "In its magnetic order, a distortion strains the crystal by up to 0.9% and shifts atoms by up to 0.03 Å, which is averaged out in the structure that is given.", "Occupations of the d shells' natural orbitals, out of 1 for each spin, with U = 1 eV on V: V, majority 0.98 × 3, 0.16 × 2 and minority 0.13 × 2, 0.04 × 2, 0.03.", "Its band edges weren't searched for again with spin–orbit coupling, so its gap with that may be too wide."]}, "run_times": {"relaxation_and_ground_state": ["The learned potential PET-OMat, first guess at the structure, which DFT may not use (18 atoms): 9 s on 4 vCPUs (Intel Xeon).", "r²SCAN+U+rVV10 single point, 8 runs (18 atoms, spin-polarised): from 44 s to 2.5 min (both of those: 18 k-points, light settings) on 4 vCPUs (Intel Xeon), summing to 11 min.", "r²SCAN+U+rVV10 single point, 10 runs (spin-polarised): from 25 s (36 atoms, 9 k-points, light settings) to 12 min (36 atoms, 16 k-points, light settings) on 16 vCPUs (Intel Xeon), summing to 45 min.", "r²SCAN+U+rVV10 relaxation, 2 runs (spin-polarised): 2.4 min (18 atoms, 32 k-points, 7 steps) and 7.2 min (36 atoms, 12 k-points, 6 steps) on 16 vCPUs (Intel Xeon).", "r²SCAN+U+rVV10 relaxation (36 atoms, 12 k-points, spin-polarised, 6 steps): 14 min on 32 vCPUs (Intel Xeon).", "r²SCAN+U+rVV10 relaxation, with its SCF unconverged (36 atoms, 12 k-points, spin-polarised): 7.8 min on 16 vCPUs (Intel Xeon).", "r²SCAN+U+rVV10 single point with band energies, 3 runs (36 atoms, spin-polarised): from 3.8 min (12 k-points, bands at 11 k-points) to 10 min (54 k-points, bands at 73 k-points) on 16 vCPUs (Intel Xeon), summing to 20 min.", "r²SCAN+U+rVV10+SOC single point with band energies (36 atoms, 12 k-points, bands at 11 k-points): 28 min on 32 vCPUs (Intel Xeon).", "Together these used 45 vCPU-hours."]}}